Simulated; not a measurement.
{"formula": "LaRhAg2", "space_group": "I4/mmm", "property": "Bader charges", "method": {"name": "r²SCAN, with Bader's analysis of the density", "program": "our DFT code", "known_error": "In our tests on over 100 crystals, our DFT code's and VASP's mean charges of an element differed by 0.01 e in the median, and by about 0.3 e at most, in perchlorates, where our DFT code's match a calculation with all the electrons."}, "notes": ["A Bader charge is not an oxidation state: in a salt it's usually smaller, and in an alloy it also counts how the atoms share the space.", "Our own script averages the atoms' charges, and gives any maximum of the density on a bond between two like atoms of a non-metal or metalloid to those atoms.", "Electrons between the atoms, as in an electride, count as an atom's unless the density has a maximum there."], "structure": {"cell": {"a": 4.016, "c": 9.879}, "sites": [["La", "2a", 0, 0, 0], ["Rh", "2b", 0, 0, 0.5], ["Ag", "4d", 0, 0.5, 0.25]], "relaxed_in": "r²SCAN", "starting_structure": "a calculated one from the Alexandria database"}, "values": {"mean_charges_e": {"La": 1.37, "Rh": -0.84, "Ag": -0.26}, "mean_basin_volumes_Å3": {"La": 19.4, "Rh": 21.3, "Ag": 19.5}}, "ground_state": {"method": "r²SCAN", "program": "our DFT code", "energy_above_hull_meV_per_atom": 38, "magnetic_order": "none"}, "run_times": {"this_property": ["Our DFT code, r²SCAN single point with Bader charges (4 atoms, 3,087 k-points): 19 s on 4 vCPUs (AMD EPYC)."]}}